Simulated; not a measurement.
{"formula": "SrMgZn3", "space_group": "P4_2/mmc", "property": "Bader charges", "method": {"name": "r²SCAN, with Bader's analysis of the density", "program": "our DFT code", "known_error": "In our tests on over 100 crystals, our DFT code's and VASP's mean charges of an element differed by 0.01 e in the median, and by about 0.3 e at most, in perchlorates, where our DFT code's match a calculation with all the electrons."}, "notes": ["Sites are numbered by element in the order of the structure's list, and are given only where an element's atoms differ by 0.05 e or more.", "A Bader charge is not an oxidation state: in a salt it's usually smaller, and in an alloy it also counts how the atoms share the space.", "Our own script averages the atoms' charges, and gives any maximum of the density on a bond between two like atoms of a non-metal or metalloid to those atoms.", "Electrons between the atoms, as in an electride, count as an atom's unless the density has a maximum there."], "structure": {"cell": {"a": 4.32, "c": 11.687}, "sites": [["Sr", "2e", 0, 0, 0.25], ["Mg", "2c", 0, 0.5, 0], ["Zn", "2d", 0, 0.5, 0.5], ["Zn", "4h", 0.5, 0.5, 0.1391]], "relaxed_in": "r²SCAN", "starting_structure": "a calculated one from the Alexandria database"}, "values": {"mean_charges_e": {"Sr": 1.34, "Mg": 1.33, "Zn": -0.89}, "charges_of_unlike_sites_e": {"Zn1": -0.7, "Zn2": -0.98}, "mean_basin_volumes_Å3": {"Sr": 20.2, "Mg": 9.1, "Zn": 26.6}}, "ground_state": {"method": "r²SCAN", "program": "our DFT code", "energy_above_hull_meV_per_atom": 35, "magnetic_order": "none"}, "run_times": {"this_property": ["Our DFT code, r²SCAN single point with Bader charges (10 atoms, 384 k-points): 25 s on 4 vCPUs (AMD EPYC)."]}}